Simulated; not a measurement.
{"formula": "C8H18N4O6", "space_group": "P2_1/c", "property": "band gap", "method": {"name": "HSE06, without phonons or spin–orbit coupling, but for the values that name the coupling", "program": "dft", "known_error": "In our tests on crystals of molecules or rare-gas atoms, HSE06's gap was 2 to 4.6 eV narrower than our G₀W₀'s and 3.8 narrower than one measured band gap, though 0.3 above one edge of absorption."}, "structure": {"cell": {"a": 3.635, "b": 13.124, "c": 12.589, "beta": 102.65}, "sites": [["C", "4e", 0.0195, 0.2076, 0.3712], ["C", "4e", 0.0526, 0.5393, 0.4602], ["C", "4e", 0.3551, 0.736, 0.8069], ["C", "4e", 0.3473, 0.0697, 0.6669], ["H", "4e", 0.0655, 0.6334, 0.283], ["H", "4e", 0.116, 0.1037, 0.6077], ["H", "4e", 0.1872, 0.7079, 0.0777], ["H", "4e", 0.1801, 0.2216, 0.8853], ["H", "4e", 0.2136, 0.1447, 0.3971], ["H", "4e", 0.237, 0.017, 0.7187], ["H", "4e", 0.3297, 0.6292, 0.6862], ["H", "4e", 0.3596, 0.6695, 0.4527], ["H", "4e", 0.4727, 0.5278, 0.8774], ["O", "4e", 0.0871, 0.0332, 0.1375], ["O", "4e", 0.2893, 0.607, 0.5079], ["O", "4e", 0.4711, 0.7486, 0.4087], ["N", "4e", 0.152, 0.6935, 0.2429], ["N", "4e", 0.4457, 0.6484, 0.7644]], "relaxed_in": "r²SCAN+rVV10", "starting_structure": "a measured one from the Crystallography Open Database"}, "values": {"band_gap_eV": 4.57, "gap_type": "direct", "valence_top_at": "Γ", "conduction_bottom_at": "Γ", "least_direct_gap_eV": 4.57, "band_gap_with_spin_orbit_eV": 4.57}, "ground_state": {"method": "r²SCAN+rVV10", "program": "dft", "energy_above_hull_meV_per_atom": 127, "band_gap_eV": 3.41, "magnetic_order": "none"}, "notes_on_the_results": {"notes": ["Spin–orbit coupling doesn't change the gap in r²SCAN on this structure, and so is taken not to change HSE06's.", "The remaining notes are on the crystal's structure and ground state.", "Its volume ends 6% smaller than in the measured structure from which it began. The calculation leaves out thermal and zero-point expansion."]}, "run_times": {"this_property": ["HSE06 single point with band energies (72 atoms, 10 k-points, bands at 6 k-points): 22 s on 16 vCPUs (AMD EPYC).", "r²SCAN single point, 2 runs (72 atoms): 12 s (16 k-points) and 19 s (72 k-points) on 16 vCPUs.", "r²SCAN single point with band energies, 2 runs (72 atoms, 16 k-points): 7 s (bands at 5 k-points) and 24 s (bands at 74 k-points) on 16 vCPUs.", "r²SCAN+SOC single point with band energies (72 atoms, 16 k-points, with a search for the band edges over many further k-points): 28 s on 16 vCPUs (Intel Xeon).", "Together these used 30 vCPU-minutes.", "Of these, the runs added for a study of the band edges with spin–orbit coupling (methods run: r²SCAN, r²SCAN+SOC) used 24 vCPU-minutes.", "A calculation may also rest on runs that weren't added for it."]}}